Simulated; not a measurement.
{"formula": "PtAsO4", "space_group": "I4_1md", "property": "relaxed structure and formation energy", "method": {"name": "r²SCAN", "program": "our DFT code", "known_error": "On oxides and halides in our tests, it missed measured formation enthalpies by 0.07 eV per atom and volumes by 1% on average. Its competing phases and elements may have used any of our builds. Put on one zero, their energies agreed within 0.13 meV per atom in nine of ten, but about one magnetic run in fifty ended in another state."}, "notes": ["A learned potential took the relaxation's first steps, and DFT finished it. No distortion of lower symmetry was looked for, except any that an order of spins or orbitals brings, so the crystal may be unstable against one.", "The values with spin–orbit coupling rest on a further run, with no atom moved. All the others leave it out. In our tests on six compounds, our DFT code and VASP differed by 0.01 eV per atom on average in the coupling's effect on the formation energy.", "The hull is built from a list of measured and predicted phases of these elements, in the same method. Most of those were relaxed by a learned potential and then loosely by DFT, which in a few left the potential's cell as it was.", "In our tests the cohesive energies of 22 transition metals missed by 0.4 eV per atom on average, and a compound carries its elements' errors in proportion.", "The states at the Fermi level are averaged over about 0.1 eV.", "A label such as O1 counts that element's sites, in the structure's order.", "The formation energy is relative to fcc Pt, black As (not its usual form) and O₂ molecules.", "Our list of phases has no other structure of this formula, so none was compared."], "values": {"formation_energy_eV_per_atom": -0.8, "energy_above_hull_meV_per_atom": 152, "cohesive_energy_eV_per_atom": 4.12, "band_gap_eV": 0.0, "states_at_fermi_level_per_eV_per_atom": 0.26, "unenhanced_sommerfeld_coefficient_mJ_per_K2_per_mol_of_atoms": 0.6, "density_g_per_cm3": 8.55, "volume_Å3_per_atom": 10.81, "magnetic_order": "none", "formation_energy_with_spin_orbit_eV_per_atom": -0.81, "band_gap_with_spin_orbit_eV": 0.0, "states_at_fermi_level_with_spin_orbit_per_eV_per_atom": 0.26, "dimensions_of_bonding": 3, "is_polar": true, "nearest_neighbours_Å": {"As–O": 1.88, "Pt–O": 2.01}, "neighbours": {"Pt": "6 O (2 at 2.01, 2 at 2.03 and 2 at 2.04 Å) [PtO₆ octahedron, angles 76 to 104°]", "As": "6 O (2 at 1.88, 2 at 1.93 and 2 at 2.01 Å) [AsO₆ octahedron, angles 82 to 98°]", "O1": "1 As at 1.88 Å and 2 Pt at 2.01 and 2.04 Å", "O2": "2 As at 1.93 and 2.01 Å and 1 Pt at 2.03 Å"}, "shortest_distances_of_other_pairs_Å": {"Pt–Pt": 3.61}, "lowest_mixture_of_other_formulas": [{"formula": "As2O5", "space_group": "P2_12_12_1", "share_of_atoms": 0.583, "formation_energy_eV_per_atom": -1.209, "structure_is_from": "the Materials Project"}, {"formula": "Pt3O4", "space_group": "Pm-3n", "share_of_atoms": 0.292, "formation_energy_eV_per_atom": -0.575, "structure_is_from": "the Materials Project"}, {"formula": "PtO2", "space_group": "Pnnm", "share_of_atoms": 0.125, "formation_energy_eV_per_atom": -0.625, "structure_is_from": "the Materials Project"}], "energy_above_that_mixture_meV_per_atom": 152}, "structure": {"cell": {"a": 6.544, "c": 6.058}, "sites": [["Pt", "4a", 0, 0, 0], ["As", "4a", 0, 0, 0.4965], ["O", "8b", 0, 0.189, 0.2624], ["O", "8b", 0, 0.1935, 0.7372]], "relaxed_in": "r²SCAN", "before_relaxation": {"source": "a calculated one from the Alexandria database", "space_group": "I4_1md", "cell": {"a": 6.631, "c": 6.157}, "sites": [["Pt", "4a", 0, 0, 0], ["As", "4a", 0, 0, 0.498], ["O", "8b", 0, 0.1896, 0.2605], ["O", "8b", 0, 0.193, 0.7397]]}}, "notes_on_the_results": {"notes": ["Through its 6 O, Pt shares edges with 2 As, and corners with 4 Pt (Pt–O–Pt 126°) and 4 As. Through its 6 O, As shares edges with 2 Pt, and corners with 4 Pt and 4 As (As–O–As 133°).", "No lower state came from starting with parallel or opposed spins. The first, coarse run had moments, which died in the relaxation.", "Its electrons could fill whole bands, but these overlap the next by at least 1.37 eV."]}, "run_times": {"relaxation_and_ground_state": ["The learned potential PET-MAD, first guess at the structure, which DFT may not use (12 atoms): 14 s on 4 vCPUs (Intel Xeon).", "Our DFT code, r²SCAN single point, 7 runs (12 atoms): from 9 s (6×6×6 k-mesh, light settings) to 21 s (6×6×6 k-mesh, spin-polarised, light settings) on 4 vCPUs (AMD EPYC), summing to 1.7 min.", "Our DFT code, r²SCAN single point, 4 runs (24 atoms, 108 k-points, spin-polarised, light settings): 13 to 18 s each on 16 vCPUs (AMD EPYC), summing to 63 s.", "Our DFT code, r²SCAN relaxation, 2 runs (12 atoms, 7×7×7 k-mesh, spin-polarised, 6 steps): 14 to 17 s each on 16 vCPUs (AMD EPYC).", "Our DFT code, r²SCAN single point with band energies (12 atoms, 7×7×7 k-mesh, bands at 163 k-points): 12 s on 16 vCPUs (AMD EPYC).", "Our DFT code, r²SCAN single point with density of states (12 atoms, 192 k-points, 1,536-point k-mesh for the density of states): 11 s on 16 vCPUs (AMD EPYC).", "Our DFT code, r²SCAN+SOC single point with density of states (12 atoms, 192 k-points, 1,536-point k-mesh for the density of states): 25 s on 16 vCPUs (Intel Xeon).", "Together these used 46 vCPU-minutes."]}}